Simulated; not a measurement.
{"formula": "Rb3Pr3P4S16", "space_group": "P-1", "property": "point defect", "of": {"defect": "Pr on Rb's site", "site": ["Rb", "2i", 0.231, 0.4207, 0.6492]}, "method": {"name": "HSE06 supercell at one k-point, with the atoms held where r²SCAN+rVV10 left them after a search in PBEsol, and corrected for its size, with the 4f electrons of Pr held in the core, as many as Pr³⁺ has", "program": "VASP 6.6.1, with our DFT code for the band gap and the permittivities, and pydefect 0.10.1 for the correction", "known_error": "This sort of defect wasn't checked systematically, but donors' levels deeper than 0.1 eV were 0.3 eV from measured ones on average, and anion vacancies' 0.5 eV; any level at which the 4f shell of Pr gains or loses an electron is missing, and so is any charge that needs one."}, "notes": ["Charges from +2 to 0 were calculated, in a supercell of 104 atoms whose images lie 12.8 Å apart. There, at one mean-value k-point, away from Γ, VASP relaxed 15 defect structures with PBEsol, and then, with r²SCAN+rVV10, the best at each charge that the defect held. A relaxation stops, often at its first step in the second functional, once it is predicted to gain under 4 meV more in the first or 8 meV in the second, and that gain is counted. One that runs out of steps may have up to 50 meV left. The size correction (after Kumagai and Oba) uses a static permittivity of 6.2 to 9.6 by axis. Of three sites it is on the one that is lowest at a charge of +2, by 0.25 and 1.09 eV in PBEsol. Its other charges were started only there, and on another site its levels may differ.", "Only the nearest neighbours are listed, so longer bonds may be left out.", "The remaining notes are on the crystal's structure and ground state.", "Pr is calculated as trivalent, with its 4f electrons held in the core, so their moment and levels are left out. Its PAW file is pslibrary's, regenerated with an added f projector that was set by agreement with VASP.", "The gap in r²SCAN+rVV10 is usually too narrow, but the 4f levels that are left out, above all Pr's and Tb's, can really lie inside a wide gap, and make the real one narrower still."], "caution": "Some of these results are doubtful; see the notes after them.", "structure": {"cell": {"a": 9.267, "b": 10.505, "c": 14.499, "alpha": 83.52, "beta": 87.93, "gamma": 80.34}, "sites": [["Rb", "2i", 0.1105, 0.1901, 0.2537], ["Rb", "2i", 0.231, 0.4207, 0.6492], ["Rb", "2i", 0.2934, 0.9181, 0.923], ["Pr", "2i", 0.2462, 0.4685, 0.9978], ["Pr", "2i", 0.2571, 0.7193, 0.2644], ["Pr", "2i", 0.2681, 0.9836, 0.5254], ["P", "2i", 0.0329, 0.2791, 0.9021], ["P", "2i", 0.0528, 0.7465, 0.489], ["P", "2i", 0.4944, 0.4281, 0.1848], ["P", "2i", 0.4928, 0.0647, 0.6853], ["S", "2i", 0.0011, 0.6839, 0.9612], ["S", "2i", 0.0589, 0.9133, 0.3959], ["S", "2i", 0.0581, 0.876, 0.1244], ["S", "2i", 0.0752, 0.5581, 0.1751], ["S", "2i", 0.1279, 0.5891, 0.4228], ["S", "2i", 0.1569, 0.2522, 0.4667], ["S", "2i", 0.1799, 0.747, 0.6011], ["S", "2i", 0.252, 0.2593, 0.883], ["S", "2i", 0.2732, 0.0803, 0.7038], ["S", "2i", 0.2862, 0.6311, 0.8281], ["S", "2i", 0.3957, 0.9414, 0.1949], ["S", "2i", 0.3943, 0.2885, 0.1389], ["S", "2i", 0.43, 0.4662, 0.314], ["S", "2i", 0.4436, 0.6016, 0.0959], ["S", "2i", 0.4476, 0.1016, 0.3789], ["S", "2i", 0.4511, 0.7852, 0.4058]], "relaxed_in": "r²SCAN+rVV10", "starting_structure": "a measured one from the Crystallography Open Database"}, "values": {"host_band_gap_eV": 3.27, "stable_charges": [2, 0], "further_charges_may_be_stable": true, "transition_levels": [{"charges": "+2/0", "above_valence_band_eV": 2.03, "below_conduction_band_eV": 1.24}]}, "ground_state": {"method": "r²SCAN+rVV10", "program": "our DFT code", "energy_above_hull_meV_per_atom": 0, "magnetic_order_without_4f_moments": "none"}, "notes_on_the_results": {"notes": ["VASP then ran HSE06 on three of the defect's structures and on the perfect cell, with the atoms held. Those are the states that were stable in r²SCAN or might become so, and the hybrid hasn't tested any other charge. The valence-band top is the perfect cell's highest level, moved by r²SCAN's step from its k-point to the true top, and the gap of 3.3 eV is HSE06's by our DFT code. The 4f electrons of Pr are held in the core, so any band edge, level or trapping that they would bring is left out.", "As the Fermi level rises through the gap, the defect's charge goes from +2 to 0. (+2/0) lies 2.03 eV above the valence-band top and 1.24 eV below the conduction-band bottom. It takes more than one electron at once (negative U), and there the charge +1 lies 0.27 eV higher. No negative state was found to be stable in the gap.", "Counting from the valence-band top, the study from r²SCAN+rVV10's energies, in the same gap, has (+2/0) at 2.05 eV.", "At a charge of +2, it has 8 S at 2.98 to 3.31 Å and 3 P at 3.71 to 3.89 Å, where Rb had 10 S at 3.38 to 3.74 Å and 3 P at 4.05 to 4.09 Å (of which 2 S are now 4.36 Å away), and lies 0.5 Å off the site, and 2 S atoms have moved 0.8 Å towards the defect's site. At a charge of 0, it has 7 S at 2.54 to 3.23 Å and 3 P at 3.80 to 4.06 Å, where Rb had 10 S at 3.38 to 3.74 Å and 3 P at 4.05 to 4.09 Å (of which 3 S are now 4.49 to 5.17 Å away), and lies 1.0 Å off the site, and one S atom has moved 1.9 Å towards the defect's site.", "At a charge of 0, HSE06 leaves a force of 0.7 eV/Å, net of any in the perfect cell, on an atom, so that state might gain up to some tenths of an eV by relaxing.", "No run was made at a negative charge, since the search stops where PBEsol shows no level of the defect's own for more electrons, so such a state isn't ruled out.", "HSE06 often makes so wide a gap too narrow, by a few tenths of an eV or, in the widest, by over 2 eV, so levels may lie further from one edge or both than is given, and one just inside the true gap may be missed."]}, "run_times": {"this_property": ["Our DFT code, r²SCAN single point, 2 runs (52 atoms): 21 s (8 k-points) and 33 s (32 k-points) on 16 vCPUs (Intel Xeon).", "Our DFT code, r²SCAN single point with band energies, 4 runs (52 atoms): from 17 s (18 k-points, bands at 4 k-points) to 90 s (8 k-points, bands at 41 k-points) on 16 vCPUs (Intel Xeon), summing to 3.5 min.", "Our DFT code, HSE06 single point with band energies (52 atoms, 4 k-points, bands at 3 k-points): 13 min on 32 vCPUs (Intel Xeon).", "Our DFT code, r²SCAN DFPT Γ-point phonons, permittivity and Born charges with their ground state (52 atoms, 12 k-points, 16-point k-mesh for the field's response in a reduced basis): 2.4 h on 16 vCPUs (AMD EPYC).", "pydefect, finite-size charge corrections, 13 runs: 2 to 3 s each on 4 vCPUs, summing to 33 s.", "Its runs, timed or not, include those on the perfect crystal, and the semilocal search for the defect's structures."]}}